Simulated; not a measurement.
{"formula": "HfTa2Ru3", "space_group": "P4/mmm", "property": "magnetic ground state among collinear orders", "method": {"name": "r²SCAN", "program": "dft", "known_error": "On metals with no moment on V to Ni or in an f shell in our tests, it told rightly whether a magnet has a net moment or is an antiferromagnet in 4 of 7, gave moments to 7 of 18 that have no magnetic order, and made weak magnets' moments several times too large. Its competing phases and elements may have used any of our builds. Put on one zero, their energies agreed within 0.13 meV per atom in nine of ten, but about one magnetic run in fifty ended in another state."}, "notes": ["The moments are spins alone, and a site's is that within a sphere whose radius is about 0.4 of its atom's shortest bond.", "A label such as Ru1 counts that element's sites, in the structure's order.", "The values with spin–orbit coupling rest on a further run, with no atom moved and the spins started along c. All the others leave it out.", "The polarisation is averaged over about 0.1 eV.", "The magnetic orders were compared without spin–orbit coupling, which is strong on Ru, and can change which is lowest.", "r²SCAN can give a metal moments that are too large, or that the real one lacks, and can choose the wrong order."], "caution": "Some of these results are doubtful; see the notes after them.", "values": {"magnetic_order": "ferromagnetic", "kind_of_order_is_decided_in_this_method": false, "net_moment_μB_per_formula_unit": 1.0, "magnetisation_T": 0.12, "site_moments_μB": {"Hf": -0.03, "Ru1": 0.53, "Ru2": 0.27}, "spin_polarisation_at_fermi_level_percent": 62, "with_spin_orbit": {"sizes_of_spin_moments_μB": {"Ru": {"from": 0.24, "to": 0.51}}, "net_spin_moment_μB_per_formula_unit": 0.92}, "without_it_on_the_same_k_points": {"sizes_of_spin_moments_μB": {"Ru": {"from": 0.24, "to": 0.51}}, "net_spin_moment_μB_per_formula_unit": 0.91}, "list_of_orders": [{"order": "parallel spins", "energy_meV_per_magnetic_atom": 0}, {"order": "spins opposed in half of the Ru1–Ru1 pairs at 3.16 Å and half of the Ru2–Ru2 pairs at 3.16 Å", "energy_meV_per_magnetic_atom": 6.5}, {"order": "another order (0.4 μB on only 1/3 of the Ru)", "energy_meV_per_magnetic_atom": 7.8}]}, "structure": {"cell": {"a": 3.172, "c": 9.608}, "sites": [["Hf", "1a", 0, 0, 0], ["Ta", "2g", 0, 0, 0.3362], ["Ru", "1d", 0.5, 0.5, 0.5], ["Ru", "2h", 0.5, 0.5, 0.1733]], "relaxed_in": "r²SCAN", "starting_structure": "a calculated one from the Alexandria database"}, "ground_state": {"method": "r²SCAN", "program": "dft", "energy_above_hull_meV_per_atom": 67}, "notes_on_the_results": {"notes": ["By their coarse meshes of k-points, the list's energies can be several meV off.", "The magnetic order is undecided, since the lowest states are too close to rank with confidence. One of them has no moments, and the values are for another.", "This is the lowest state found from 14 collinear starts. The list's distances and energies, per Ru, are from rougher runs with fewer k-points, on the structure relaxed from parallel spins. With the two compared states relaxed and with the full k-points, the best other state, which has no moments, lies 3.9 meV per Ru higher. The list leaves out further states, from +9.1 up."]}}